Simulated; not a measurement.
{"formula": "Tl2CaO4", "space_group": "Cmcm", "property": "infrared spectrum", "method": {"name": "r²SCAN, from the harmonic vibrations at Γ and the Born charges", "program": "dft", "known_error": "In our tests of r²SCAN on 200 measured infrared and Raman lines of 41 crystals, half of the frequencies were within 1.6% and nine in ten within 7%, soft ones worst, but no intensity was compared with a measurement."}, "notes": ["By symmetry, the optical modes are 6Ag + 4B1g + 2B2g + 6B3g, seen in Raman spectra alone; 7B1u + 7B2u + 4B3u, seen in infrared spectra alone; and 3Au, seen in neither.", "Only a few kinds of bond are examined in naming a mode's motion, so it may also stretch others.", "The lines are at their harmonic, transverse frequencies, and a negative one is imaginary. Stability away from Γ wasn't calculated. Intensities are areas, averaged over directions and for a mole of the formula as it's written. A relative one has the largest as 100, and is null where symmetry forbids the line. Brackets give the direction of the field that is absorbed. Only the main shares of the kinetic energy are given.", "The values leave out spin–orbit coupling."], "caution": "Some of these results are doubtful; see the notes after them.", "structure": {"cell": {"a": 3.335, "b": 11.074, "c": 10.51}, "sites": [["Tl", "8f", 0, 0.3655, 0.072], ["Ca", "4c", 0, 0.1089, 0.25], ["O", "4a", 0, 0, 0], ["O", "4c", 0, 0.4619, 0.25], ["O", "8f", 0, 0.2804, 0.617]], "relaxed_in": "r²SCAN", "starting_structure": "a measured one from the Crystallography Open Database"}, "values": {"infrared_active_lines": 18, "strongest_line_cm-1": null, "as_calculated_for_the_unstable_structure": {"strongest_line_cm-1": 310, "its_intensity_km_per_mol": 1220, "total_intensity_km_per_mol": 5332, "highest_polar_longitudinal_frequency_cm-1": 569, "lines": [{"frequency_cm-1": -47, "symmetry": "B1u (∥ c)", "relative_intensity": 16, "raman_active": false, "kinetic_energy": "O 49%, Tl 33%, Ca 17%"}, {"frequency_cm-1": 34, "symmetry": "Au", "relative_intensity": null, "raman_active": false, "kinetic_energy": "Tl 94%"}, {"frequency_cm-1": 72, "symmetry": "B2g", "relative_intensity": null, "raman_active": true, "kinetic_energy": "Tl 100%"}, {"frequency_cm-1": 73, "symmetry": "B1g", "relative_intensity": null, "raman_active": true, "kinetic_energy": "Tl 99%"}, {"frequency_cm-1": 95, "symmetry": "B3g", "relative_intensity": null, "raman_active": true, "kinetic_energy": "Tl 91%"}, {"frequency_cm-1": 95, "symmetry": "B1u (∥ c)", "relative_intensity": 11, "raman_active": false, "kinetic_energy": "Tl 61%, O 23%, Ca 16%"}, {"frequency_cm-1": 104, "symmetry": "B2u (∥ b)", "relative_intensity": 8, "raman_active": false, "kinetic_energy": "Tl 79%, O 21%"}, {"frequency_cm-1": 107, "symmetry": "B3u (∥ a)", "relative_intensity": 9, "raman_active": false, "kinetic_energy": "Ca 56%, O 27%, Tl 17%"}, {"frequency_cm-1": 118, "symmetry": "B1g", "relative_intensity": null, "raman_active": true, "kinetic_energy": "Ca 74%, O 26%"}, {"frequency_cm-1": 119, "symmetry": "Ag", "relative_intensity": null, "raman_active": true, "kinetic_energy": "Tl 66%, Ca 25%"}, {"frequency_cm-1": 133, "symmetry": "Ag", "relative_intensity": null, "raman_active": true, "kinetic_energy": "Tl 96%"}, {"frequency_cm-1": 151, "symmetry": "B3g", "relative_intensity": null, "raman_active": true, "kinetic_energy": "Tl 75%, Ca 22%"}, {"frequency_cm-1": 162, "symmetry": "B2u (∥ b)", "relative_intensity": 22, "raman_active": false, "kinetic_energy": "O 71%, Ca 19%"}, {"frequency_cm-1": 177, "symmetry": "B3g", "relative_intensity": null, "raman_active": true, "kinetic_energy": "Ca 64%, Tl 29%"}, {"frequency_cm-1": 195, "symmetry": "B1u (∥ c)", "relative_intensity": 0, "raman_active": false, "kinetic_energy": "Ca 51%, O 40%"}, {"frequency_cm-1": 215, "symmetry": "Au", "relative_intensity": null, "raman_active": false, "kinetic_energy": "O 95%", "motion": "stretches Tl–O"}, {"frequency_cm-1": 224, "symmetry": "B2u (∥ b)", "relative_intensity": 13, "raman_active": false, "kinetic_energy": "Ca 56%, O 23%, Tl 21%"}, {"frequency_cm-1": 232, "symmetry": "B3u (∥ a)", "relative_intensity": 97, "raman_active": false, "kinetic_energy": "O 85%", "motion": "stretches Tl–O"}, {"frequency_cm-1": 233, "symmetry": "B1u (∥ c)", "relative_intensity": 19, "raman_active": false, "kinetic_energy": "O 91%", "motion": "stretches Tl–O"}, {"frequency_cm-1": 240, "symmetry": "Ag", "relative_intensity": null, "raman_active": true, "kinetic_energy": "Ca 47%, Tl 34%, O 19%"}, {"frequency_cm-1": 271, "symmetry": "B3u (∥ a)", "relative_intensity": 49, "raman_active": false, "kinetic_energy": "O 84%, Ca 16%", "motion": "stretches Tl–O"}, {"frequency_cm-1": 285, "symmetry": "B2g", "relative_intensity": null, "raman_active": true, "kinetic_energy": "O 100%", "motion": "stretches Tl–O"}, {"frequency_cm-1": 287, "symmetry": "Ag", "relative_intensity": null, "raman_active": true, "kinetic_energy": "O 74%, Ca 26%"}, {"frequency_cm-1": 287, "symmetry": "B1g", "relative_intensity": null, "raman_active": true, "kinetic_energy": "O 78%, Ca 22%"}, {"frequency_cm-1": 292, "symmetry": "Au", "relative_intensity": null, "raman_active": false, "kinetic_energy": "O 99%", "motion": "stretches Tl–O"}, {"frequency_cm-1": 299, "symmetry": "B3g", "relative_intensity": null, "raman_active": true, "kinetic_energy": "O 96%", "motion": "stretches Tl–O"}, {"frequency_cm-1": 301, "symmetry": "B1g", "relative_intensity": null, "raman_active": true, "kinetic_energy": "O 95%"}, {"frequency_cm-1": 310, "symmetry": "B2u (∥ b)", "relative_intensity": 100, "raman_active": false, "kinetic_energy": "O 82%, Ca 16%", "motion": "stretches Tl–O"}, {"frequency_cm-1": 312, "symmetry": "B3u (∥ a)", "relative_intensity": 2, "raman_active": false, "kinetic_energy": "O 92%", "motion": "stretches Tl–O"}, {"frequency_cm-1": 318, "symmetry": "B1u (∥ c)", "relative_intensity": 21, "raman_active": false, "kinetic_energy": "O 90%", "motion": "stretches Tl–O"}, {"frequency_cm-1": 374, "symmetry": "B2u (∥ b)", "relative_intensity": 0, "raman_active": false, "kinetic_energy": "O 99%", "motion": "stretches Tl–O"}, {"frequency_cm-1": 426, "symmetry": "B1u (∥ c)", "relative_intensity": 41, "raman_active": false, "kinetic_energy": "O 96%", "motion": "stretches Tl–O"}, {"frequency_cm-1": 445, "symmetry": "B3g", "relative_intensity": null, "raman_active": true, "kinetic_energy": "O 96%", "motion": "stretches Tl–O"}, {"frequency_cm-1": 451, "symmetry": "Ag", "relative_intensity": null, "raman_active": true, "kinetic_energy": "O 97%"}, {"frequency_cm-1": 462, "symmetry": "B2u (∥ b)", "relative_intensity": 4, "raman_active": false, "kinetic_energy": "O 97%", "motion": "stretches Tl–O"}, {"frequency_cm-1": 485, "symmetry": "Ag", "relative_intensity": null, "raman_active": true, "kinetic_energy": "O 99%", "motion": "stretches Tl–O"}, {"frequency_cm-1": 497, "symmetry": "B2u (∥ b)", "relative_intensity": 0, "raman_active": false, "kinetic_energy": "O 94%", "motion": "stretches Tl–O"}, {"frequency_cm-1": 520, "symmetry": "B1u (∥ c)", "relative_intensity": 23, "raman_active": false, "kinetic_energy": "O 98%", "motion": "stretches Tl–O"}, {"frequency_cm-1": 561, "symmetry": "B3g", "relative_intensity": null, "raman_active": true, "kinetic_energy": "O 94%", "motion": "stretches Tl–O"}]}}, "ground_state": {"method": "r²SCAN", "program": "dft", "energy_above_hull_meV_per_atom": 0, "magnetic_order": "none"}, "notes_on_the_results": {"notes": ["The second strongest line, at 232 cm⁻¹, is 97% as strong as the strongest, so a small error could make them change places. No line or strength counts as a value, since the structure is unstable.", "The Born charges, as means over directions and each element's atoms, are 3.57 for Tl, 2.52 for Ca and −2.41 for O. A line's dipole needn't follow from the mean Born charges, since their principal values run from −3.28 to −1.66 for O.", "An imaginary frequency means that in r²SCAN the crystal would distort along that vibration. Moving the atoms along the vibration at 47i cm⁻¹ would lower the space group to Cmc2_1.", "The remaining notes are on the crystal's structure and ground state.", "In r²SCAN, a gap as narrow as this crystal's is often half the real one, or less."]}, "run_times": {"this_property": ["r²SCAN DFPT Γ-point phonons, permittivity and Born charges with their ground state (14 atoms, 192 k-points, further k-points of its own for the field's response): 1.7 min on 16 vCPUs (AMD EPYC)."]}}